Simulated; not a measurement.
{"material": "amorphous B₂O₃ on monolayer MoTe₂", "family": "amorphous insulators on monolayer channels", "design": {"channel": "MoTe2", "host": "B", "guest": null, "share": 0.3, "nitrogen": 0}, "what": "one periodic stack of amorphous B₂O₃ and monolayer MoTe₂, with two interfaces", "formula": "Mo12B72H8O112Te24", "method": "A stack is periodic, with one perfect trigonal prismatic sheet of 12 formula units between the two faces of a film of the insulator. The film was melted and quenched alone by the learned potential PET-MAD, with every mass set to 25 u, and four hydrogens on each face, which extra anions balance (two H₂O in an oxide). Restraints kept it within 21 Å, the anions apart, and each hydrogen on an anion near its face. That potential, with D3's dispersion, laid the sheet on the film and set the stack's height. Then r²SCAN+rVV10 relaxed its atoms for up to about eight steps at Γ, and r²SCAN at one other k-point lined up the sheet and the film's middle by the potentials at their atoms. The insulator's edges are medians over 6 cells of the glass alone, which PET-MAD quenched and r²SCAN relaxed. They are from PBE0 with 1/ε∞ of exact exchange, in one snapshot of PET-MAD's zero-point and 300 K vibrations. The sheet is cut from the 2H crystal, as r²SCAN+rVV10 relaxes that. Its edges are the free sheet's in HSE06, each moved as spin–orbit coupling moves r²SCAN's. The code is our DFT code, but for the crystal, the spin–orbit shifts and the glass's ε∞, which are VASP's.", "check_against_measurements": {"summary": "This method failed its check, against 20 barriers for holes by photoemission on MoS₂ and WS₂ of one or more layers. A change of insulator was 1.31 eV off (root mean square), where 0.5 was allowed and predicting no change gives 1.28. The values were 1.0 eV off, and the worst, one each of TiO₂ and ZnO, 2.5 eV. Three changes of channel on silica were 0.95 eV off, against 0.57. Six conduction edges by internal photoemission were from 0.4 eV too low to 1.4 eV too high. These figures are from before hydrogen was tethered to the anions in the melt. The channel's gap, which the barrier for electrons subtracts, is unchecked, as are the density, the permittivity and the bonds.", "properties": {}}, "caveats": ["The barriers rest on the dipoles of the film's faces, which the potential and the assumed amount of hydrogen set, and the standard errors leave that out. The potential feels no long-range field, and nothing keeps a film unpolarised. So a stack's barriers are for the film's middle, between faces whose own can differ by 2 eV. An insulator that is grown on a sheet may meet it quite differently, and its screening of the sheet's gap isn't included.", "A stack has a gap if r²SCAN gives it over 0.3 eV at its one k-point. The others are averaged in, and the mean is unsound if they are the majority.", "By our own rule, a cell is partly crystallised if its cations' strongest Bragg peak is over half a perfect crystal's. Glassy ones have 0.15 to 0.4 of it, and some lie between.", "The hybrid's gaps of these glasses can miss those of real films by about 2 eV either way. Silica's is 9.9 eV against a measured 8.9 (Afanas'ev and Stesmans, 2000).", "The quick quench leaves defects in some films, such as molecules of water, or silicon with under four anions."], "this_stack": {"electron_barrier_ev": 4.32, "hole_barrier_ev": 4.69, "r2scan_gap_at_one_k_point_ev": 1.532}, "mean_of_all_stacks": {"electron_barrier_ev": 3.037, "hole_barrier_ev": 5.974, "percent_with_a_gap": 100.0}, "partly_crystallised": false, "strongest_bragg_peak_of_the_cations": 0.141, "closest_pair_across_without_hydrogen": {"atoms": "Te–O", "angstrom": 3.26}, "hydrogens_on_no_anion": 0, "quench_ps": 15.0, "structure_from_learned_potential": {"lattice_angstrom": [[12.271, 0.0, 0.0], [-6.135, 10.627, 0.0], [0.0, 0.0, 29.073]], "sites_fractional": [["Mo", 0.1696, 0.669, 0.0725], ["Te", 0.8362, 0.3366, 0.01], ["Te", 0.8367, 0.3349, 0.1338], ["Mo", 0.3363, 0.0027, 0.0724], ["Te", 0.0023, 0.6685, 0.0111], ["Te", 0.0031, 0.6677, 0.1349], ["Mo", 0.1677, 0.1686, 0.0727], ["Te", 0.8355, 0.8351, 0.0112], ["Te", 0.8357, 0.8357, 0.1337], ["Mo", 0.3359, 0.5022, 0.0718], ["Te", 0.0012, 0.1673, 0.0105], ["Te", 0.0005, 0.1694, 0.1341], ["Mo", 0.5025, 0.836, 0.072], ["Te", 0.1695, 0.5031, 0.0102], ["Te", 0.1695, 0.5014, 0.1336], ["Mo", 0.5013, 0.3349, 0.0727], ["Te", 0.1685, 0.0017, 0.0112], ["Te", 0.1698, 0.0028, 0.1347], ["Mo", 0.6678, 0.6679, 0.0727], ["Te", 0.3339, 0.3336, 0.0106], ["Te", 0.3347, 0.3357, 0.1341], ["Mo", 0.8347, 0.0025, 0.0723], ["Te", 0.5025, 0.6688, 0.0102], ["Te", 0.5014, 0.6694, 0.1338], ["Mo", 0.6696, 0.1705, 0.0718], ["Te", 0.3355, 0.8356, 0.0104], ["Te", 0.3365, 0.8359, 0.1342], ["Mo", 0.8359, 0.5019, 0.0729], ["Te", 0.5017, 0.1691, 0.0103], ["Te", 0.5033, 0.169, 0.1342], ["Mo", 0.0027, 0.8349, 0.073], ["Te", 0.6684, 0.501, 0.0115], ["Te", 0.6683, 0.5007, 0.1348], ["Mo", 0.0026, 0.3357, 0.0717], ["Te", 0.669, 0.0027, 0.0101], ["Te", 0.6683, 0.0045, 0.1337], ["O", 0.1883, 0.5063, 0.6367], ["O", 0.5748, 0.9259, 0.6983], ["O", 0.2328, 0.5035, 0.7458], ["B", 0.0437, 0.8739, 0.7518], ["O", 0.9199, 0.1777, 0.4906], ["B", 0.3114, 0.454, 0.5374], ["B", 0.2082, 0.2539, 0.2541], ["B", 0.5529, 0.4651, 0.898], ["O", 0.2061, 0.9916, 0.2796], ["O", 0.4524, 0.8508, 0.5446], ["B", 0.2146, 0.538, 0.7873], ["O", 0.1412, 0.3236, 0.9149], ["O", 0.264, 0.9422, 0.4416], ["O", 0.8739, 0.006, 0.3604], ["B", 0.3115, 0.7691, 0.3843], ["O", 0.682, 0.8696, 0.2306], ["B", 0.2968, 0.6483, 0.4577], ["B", 0.9059, 0.6466, 0.7325], ["O", 0.9523, 0.3239, 0.857], ["O", 0.5742, 0.8763, 0.6153], ["B", 0.8209, 0.036, 0.3247], ["B", 0.7117, 0.6949, 0.8951], ["B", 0.679, 0.6703, 0.4817], ["B", 0.7169, 0.4198, 0.8688], ["O", 0.9001, 0.1498, 0.6845], ["O", 0.9911, 0.0367, 0.4685], ["O", 0.2519, 0.1129, 0.5101], ["O", 0.1579, 0.7221, 0.2958], ["O", 0.5861, 0.5032, 0.3425], ["O", 0.8618, 0.9358, 0.6857], ["B", 0.9916, 0.0776, 0.2723], ["B", 0.1558, 0.8592, 0.4643], ["O", 0.7047, 0.6299, 0.4412], ["O", 0.3033, 0.6678, 0.5842], ["O", 0.0125, 0.9581, 0.3976], ["O", 0.7049, 0.9468, 0.8353], ["O", 0.9101, 0.6552, 0.6868], ["O", 0.4785, 0.0425, 0.7347], ["O", 0.2565, 0.6642, 0.7952], ["B", 0.6301, 0.4491, 0.3118], ["O", 0.8977, 0.0532, 0.7529], ["O", 0.4254, 0.3924, 0.8955], ["O", 0.5641, 0.8451, 0.3735], ["O", 0.6747, 0.3737, 0.3256], ["O", 0.5113, 0.1642, 0.8012], ["O", 0.9344, 0.351, 0.4529], ["B", 0.1133, 0.3868, 0.6521], ["B", 0.8648, 0.8599, 0.6521], ["O", 0.2902, 0.2145, 0.2667], ["B", 0.7237, 0.1382, 0.5811], ["O", 0.8193, 0.6853, 0.903], ["O", 0.6306, 0.5669, 0.5805], ["B", 0.3356, 0.9727, 0.4029], ["B", 0.1106, 0.5044, 0.2538], ["O", 0.7865, 0.5511, 0.6232], ["O", 0.8011, 0.1293, 0.6138], ["B", 0.2498, 0.7219, 0.8336], ["B", 0.5772, 0.9036, 0.5655], ["O", 0.3687, 0.2026, 0.7569], ["O", 0.0017, 0.3109, 0.6302], ["O", 0.5721, 0.5863, 0.5037], ["O", 0.0539, 0.9535, 0.7878], ["B", 0.2792, 0.2316, 0.7424], ["O", 0.0739, 0.7052, 0.3687], ["B", 0.0741, 0.9832, 0.6121], ["O", 0.2986, 0.7239, 0.8753], ["O", 0.1451, 0.0581, 0.6479], ["O", 0.4049, 0.2229, 0.4531], ["O", 0.7075, 0.0276, 0.3303], ["B", 0.5232, 0.0739, 0.7779], ["B", 0.7016, 0.5123, 0.5872], ["O", 0.642, 0.0388, 0.557], ["O", 0.2881, 0.6833, 0.349], ["O", 0.6816, 0.262, 0.2246], ["B", 0.7936, 0.6989, 0.4102], ["O", 0.3218, 0.7472, 0.429], ["B", 0.4961, 0.5361, 0.3386], ["B", 0.8178, 0.3134, 0.4732], ["O", 0.0096, 0.6757, 0.8858], ["B", 0.987, 0.9178, 0.8262], ["B", 0.8215, 0.4884, 0.7962], ["O", 0.6468, 0.0406, 0.4077], ["O", 0.3104, 0.6634, 0.5035], ["O", 0.577, 0.7756, 0.2985], ["B", 0.9036, 0.1493, 0.7781], ["O", 0.4794, 0.5186, 0.235], ["O", 0.4193, 0.4888, 0.5616], ["B", 0.2817, 0.1492, 0.4656], ["B", 0.8924, 0.9182, 0.3818], ["O", 0.1533, 0.3445, 0.689], ["B", 0.6002, 0.5606, 0.2514], ["O", 0.0308, 0.815, 0.3105], ["O", 0.5982, 0.5924, 0.9018], ["O", 0.135, 0.9968, 0.5726], ["O", 0.0563, 0.7546, 0.4458], ["O", 0.1763, 0.1403, 0.7214], ["O", 0.8473, 0.9898, 0.5297], ["O", 0.0169, 0.2541, 0.7897], ["O", 0.9014, 0.9471, 0.8406], ["O", 0.8964, 0.4389, 0.8079], ["O", 0.0108, 0.8347, 0.8564], ["B", 0.4588, 0.2087, 0.4149], ["O", 0.6908, 0.4197, 0.559], ["B", 0.0655, 0.0427, 0.4334], ["B", 0.3599, 0.7326, 0.5439], ["B", 0.0024, 0.7106, 0.4042], ["B", 0.6453, 0.3064, 0.366], ["B", 0.0389, 0.3432, 0.8218], ["O", 0.2908, 0.3475, 0.7487], ["B", 0.8839, 0.0451, 0.7054], ["O", 0.416, 0.0955, 0.3918], ["B", 0.9899, 0.2821, 0.4639], ["O", 0.7945, 0.1414, 0.7941], ["B", 0.3701, 0.296, 0.8632], ["O", 0.2464, 0.2087, 0.865], ["O", 0.5742, 0.0123, 0.8019], ["B", 0.2349, 0.5432, 0.5932], ["O", 0.7171, 0.8023, 0.8818], ["B", 0.824, 0.6456, 0.6537], ["O", 0.7387, 0.4877, 0.8285], ["B", 0.5396, 0.9177, 0.6501], ["B", 0.7418, 0.3449, 0.5501], ["O", 0.0823, 0.1796, 0.2488], ["O", 0.8784, 0.6637, 0.3965], ["B", 0.0876, 0.7497, 0.3251], ["B", 0.9214, 0.0681, 0.4966], ["O", 0.149, 0.456, 0.823], ["O", 0.6345, 0.8353, 0.5441], ["O", 0.2075, 0.5646, 0.2813], ["B", 0.9314, 0.726, 0.886], ["O", 0.887, 0.0822, 0.2847], ["B", 0.1411, 0.0401, 0.6934], ["O", 0.9987, 0.9722, 0.2816], ["O", 0.5096, 0.6363, 0.3632], ["O", 0.6333, 0.4746, 0.2656], ["O", 0.246, 0.5307, 0.4388], ["B", 0.3789, 0.4564, 0.2642], ["B", 0.5032, 0.9845, 0.6997], ["O", 0.8138, 0.374, 0.5109], ["O", 0.4638, 0.9758, 0.6548], ["O", 0.2133, 0.4519, 0.5606], ["B", 0.877, 0.3741, 0.8487], ["O", 0.4221, 0.132, 0.2672], ["B", 0.6914, 0.033, 0.8089], ["O", 0.7862, 0.3627, 0.8791], ["B", 0.5519, 0.752, 0.3448], ["O", 0.7102, 0.2187, 0.454], ["B", 0.0867, 0.769, 0.8549], ["B", 0.6393, 0.9724, 0.3699], ["B", 0.22, 0.6617, 0.3106], ["O", 0.1084, 0.3136, 0.4505], ["O", 0.9768, 0.7475, 0.762], ["O", 0.1855, 0.7919, 0.831], ["O", 0.5625, 0.3097, 0.3967], ["O", 0.9484, 0.9014, 0.6162], ["O", 0.1395, 0.886, 0.5082], ["B", 0.0805, 0.9296, 0.2898], ["B", 0.3024, 0.1104, 0.2711], ["O", 0.3326, 0.8863, 0.3721], ["O", 0.7949, 0.7999, 0.3881], ["O", 0.828, 0.5342, 0.7537], ["B", 0.7758, 0.9012, 0.8518], ["O", 0.7859, 0.7329, 0.6555], ["B", 0.7446, 0.8701, 0.5249], ["O", 0.7622, 0.7887, 0.4963], ["B", 0.223, 0.395, 0.7271], ["O", 0.2979, 0.4167, 0.4925], ["O", 0.6302, 0.4138, 0.8991], ["B", 0.6881, 0.1662, 0.4115], ["B", 0.9, 0.1966, 0.6413], ["O", 0.6813, 0.6856, 0.2557], ["O", 0.7272, 0.2528, 0.5786], ["O", 0.0181, 0.4486, 0.2291], ["O", 0.4475, 0.2976, 0.8298], ["O", 0.3929, 0.471, 0.3105], ["O", 0.1923, 0.1193, 0.4321], ["B", 0.1759, 0.9984, 0.5298], ["O", 0.7004, 0.2354, 0.3727], ["B", 0.2177, 0.4216, 0.4611], ["B", 0.4395, 0.22, 0.7946], ["O", 0.2608, 0.3801, 0.2459], ["O", 0.094, 0.919, 0.7105], ["B", 0.6452, 0.7756, 0.2619], ["B", 0.5419, 0.5481, 0.5479], ["H", 0.6162, 0.2623, 0.243], ["H", 0.4288, 0.0586, 0.2738], ["H", 0.7565, 0.3055, 0.243], ["H", 0.7353, 0.8634, 0.2076], ["H", 0.1985, 0.4047, 0.9018], ["H", 0.0588, 0.3107, 0.9072], ["H", 0.2008, 0.2317, 0.8868], ["H", 0.3471, 0.6818, 0.8763]]}, "structure_after_r2scan": {"lattice_angstrom": [[12.271, 0.0, 0.0], [-6.135, 10.627, 0.0], [0.0, 0.0, 29.073]], "sites_fractional": [["Mo", 0.1548, 0.7279, 0.0727], ["Te", 0.8215, 0.3935, 0.0115], ["Te", 0.8218, 0.3942, 0.136], ["Mo", 0.3224, 0.0611, 0.0734], ["Te", 0.9878, 0.7274, 0.0109], ["Te", 0.989, 0.7271, 0.1352], ["Mo", 0.1532, 0.2272, 0.0736], ["Te", 0.8211, 0.894, 0.0118], ["Te", 0.8221, 0.8944, 0.1348], ["Mo", 0.3222, 0.5607, 0.0732], ["Te", 0.9868, 0.2271, 0.012], ["Te", 0.9873, 0.2274, 0.1363], ["Mo", 0.4881, 0.8929, 0.0732], ["Te", 0.1546, 0.5597, 0.0116], ["Te", 0.1553, 0.5619, 0.1349], ["Mo", 0.486, 0.3912, 0.0737], ["Te", 0.1551, 0.0612, 0.0117], ["Te", 0.155, 0.0604, 0.1351], ["Mo", 0.6537, 0.7275, 0.0736], ["Te", 0.3204, 0.3929, 0.0117], ["Te", 0.3203, 0.3934, 0.1356], ["Mo", 0.8215, 0.0614, 0.0735], ["Te", 0.4882, 0.7269, 0.0111], ["Te", 0.4873, 0.7266, 0.1356], ["Mo", 0.6547, 0.2283, 0.0738], ["Te", 0.3223, 0.8947, 0.0113], ["Te", 0.3215, 0.8934, 0.135], ["Mo", 0.8231, 0.5606, 0.0733], ["Te", 0.4881, 0.2266, 0.0115], ["Te", 0.488, 0.2266, 0.1362], ["Mo", 0.9884, 0.8933, 0.0732], ["Te", 0.6538, 0.5596, 0.0128], ["Te", 0.6547, 0.5596, 0.1345], ["Mo", 0.9876, 0.3935, 0.0738], ["Te", 0.6548, 0.0613, 0.0117], ["Te", 0.654, 0.0606, 0.1352], ["O", 0.1957, 0.4655, 0.6372], ["O", 0.5831, 0.9086, 0.6965], ["O", 0.217, 0.4603, 0.7504], ["B", 0.0194, 0.8282, 0.756], ["O", 0.9088, 0.153, 0.4671], ["B", 0.315, 0.4339, 0.5299], ["B", 0.2493, 0.2392, 0.2639], ["B", 0.4934, 0.422, 0.8909], ["O", 0.2372, 0.9866, 0.303], ["O", 0.4502, 0.8224, 0.5473], ["B", 0.1793, 0.5073, 0.7844], ["O", 0.1205, 0.3264, 0.9001], ["O", 0.3203, 0.9721, 0.4525], ["O", 0.9125, 0.0272, 0.3641], ["B", 0.3523, 0.7837, 0.3947], ["O", 0.6595, 0.8988, 0.2412], ["B", 0.3052, 0.6388, 0.4616], ["B", 0.8428, 0.6186, 0.7314], ["O", 0.8912, 0.2902, 0.8474], ["O", 0.5878, 0.8582, 0.6135], ["B", 0.8531, 0.0369, 0.3254], ["B", 0.6675, 0.6434, 0.8935], ["B", 0.6873, 0.6793, 0.4689], ["B", 0.6457, 0.3683, 0.8621], ["O", 0.8847, 0.1186, 0.6817], ["O", 0.0444, 0.0703, 0.481], ["O", 0.3143, 0.1692, 0.5121], ["O", 0.175, 0.6965, 0.3096], ["O", 0.6596, 0.5591, 0.3388], ["O", 0.8729, 0.9156, 0.6819], ["B", 0.0251, 0.064, 0.278], ["B", 0.2096, 0.9031, 0.4758], ["O", 0.7289, 0.6372, 0.4332], ["O", 0.3154, 0.6337, 0.5881], ["O", 0.0387, 0.9768, 0.4087], ["O", 0.6661, 0.889, 0.8342], ["O", 0.8447, 0.6572, 0.6886], ["O", 0.4962, 0.0379, 0.7297], ["O", 0.2419, 0.6354, 0.7922], ["B", 0.6911, 0.4976, 0.3062], ["O", 0.8893, 0.0245, 0.7501], ["O", 0.3668, 0.3548, 0.8839], ["O", 0.5987, 0.8533, 0.378], ["O", 0.7175, 0.4063, 0.3181], ["O", 0.4681, 0.1011, 0.8029], ["O", 0.9368, 0.3462, 0.4445], ["B", 0.1078, 0.35, 0.6523], ["B", 0.8936, 0.8833, 0.6389], ["O", 0.3323, 0.1968, 0.2707], ["B", 0.7126, 0.1205, 0.5789], ["O", 0.7654, 0.6159, 0.8979], ["O", 0.6478, 0.5682, 0.5607], ["B", 0.3852, 0.9949, 0.4124], ["B", 0.1704, 0.4958, 0.2655], ["O", 0.7666, 0.5438, 0.6194], ["O", 0.791, 0.1135, 0.6116], ["B", 0.2332, 0.7014, 0.8279], ["B", 0.5798, 0.8852, 0.5639], ["O", 0.3281, 0.143, 0.7588], ["O", 0.998, 0.2816, 0.6283], ["O", 0.5744, 0.5967, 0.4885], ["O", 0.0357, 0.9076, 0.7927], ["B", 0.2414, 0.1749, 0.7435], ["O", 0.1291, 0.7334, 0.3843], ["B", 0.1127, 0.0107, 0.6117], ["O", 0.3152, 0.7505, 0.8629], ["O", 0.1643, 0.9907, 0.6505], ["O", 0.4453, 0.2649, 0.4473], ["O", 0.7381, 0.025, 0.3297], ["B", 0.504, 0.0337, 0.7759], ["B", 0.7066, 0.5081, 0.5772], ["O", 0.6322, 0.0195, 0.5552], ["O", 0.3355, 0.7017, 0.3589], ["O", 0.675, 0.2398, 0.2283], ["B", 0.8341, 0.7168, 0.4092], ["O", 0.3482, 0.7512, 0.4394], ["B", 0.5462, 0.5506, 0.3458], ["B", 0.823, 0.3102, 0.4669], ["O", 0.9577, 0.6086, 0.8819], ["B", 0.9534, 0.8657, 0.8276], ["B", 0.7439, 0.4421, 0.7882], ["O", 0.6665, 0.0571, 0.4021], ["O", 0.3101, 0.6316, 0.5079], ["O", 0.5804, 0.7603, 0.3037], ["B", 0.8793, 0.1105, 0.7766], ["O", 0.5051, 0.5308, 0.2469], ["O", 0.4323, 0.4764, 0.5477], ["B", 0.3286, 0.1897, 0.4661], ["B", 0.9284, 0.9377, 0.3855], ["O", 0.1318, 0.3043, 0.692], ["B", 0.6344, 0.5976, 0.2509], ["O", 0.0557, 0.7981, 0.3197], ["O", 0.5463, 0.5508, 0.895], ["O", 0.1896, 0.0747, 0.5764], ["O", 0.1062, 0.7983, 0.459], ["O", 0.147, 0.0891, 0.7168], ["O", 0.849, 0.9931, 0.5208], ["O", 0.9828, 0.2251, 0.7877], ["O", 0.8638, 0.8943, 0.8355], ["O", 0.8182, 0.3905, 0.7973], ["O", 0.9663, 0.7768, 0.8581], ["B", 0.4927, 0.2364, 0.4102], ["O", 0.7085, 0.4159, 0.5526], ["B", 0.1028, 0.0653, 0.442], ["B", 0.3636, 0.7019, 0.5478], ["B", 0.0558, 0.7454, 0.4177], ["B", 0.6689, 0.327, 0.3553], ["B", 0.9856, 0.3161, 0.8158], ["O", 0.2528, 0.2891, 0.7533], ["B", 0.8825, 0.0202, 0.7028], ["O", 0.4576, 0.1155, 0.3966], ["B", 0.9871, 0.2699, 0.4489], ["O", 0.7638, 0.0842, 0.7926], ["B", 0.3072, 0.2422, 0.8592], ["O", 0.1808, 0.1689, 0.8587], ["O", 0.5441, 0.9612, 0.7986], ["B", 0.2449, 0.5071, 0.5941], ["O", 0.6946, 0.7626, 0.8858], ["B", 0.8085, 0.652, 0.6434], ["O", 0.657, 0.4307, 0.8208], ["B", 0.5617, 0.91, 0.6475], ["B", 0.7475, 0.3305, 0.5465], ["O", 0.1229, 0.166, 0.2579], ["O", 0.932, 0.6946, 0.4088], ["B", 0.1194, 0.7432, 0.3379], ["B", 0.934, 0.0696, 0.4895], ["O", 0.0799, 0.4381, 0.8135], ["O", 0.6424, 0.8278, 0.5394], ["O", 0.2605, 0.5669, 0.2949], ["B", 0.8813, 0.6611, 0.8843], ["O", 0.9152, 0.0654, 0.2843], ["B", 0.1354, 0.9842, 0.6954], ["O", 0.0277, 0.9585, 0.2915], ["O", 0.5403, 0.6408, 0.3715], ["O", 0.6969, 0.5331, 0.2614], ["O", 0.2447, 0.5281, 0.4372], ["B", 0.4171, 0.4515, 0.2778], ["B", 0.5262, 0.9823, 0.6953], ["O", 0.8272, 0.3509, 0.51], ["O", 0.5052, 0.9876, 0.6491], ["O", 0.2233, 0.42, 0.5604], ["B", 0.8093, 0.3312, 0.839], ["O", 0.4546, 0.1093, 0.2897], ["B", 0.6595, 0.9776, 0.8068], ["O", 0.7196, 0.3161, 0.8705], ["B", 0.5749, 0.7528, 0.3507], ["O", 0.7124, 0.238, 0.4442], ["B", 0.0381, 0.7056, 0.8534], ["B", 0.6677, 0.9794, 0.3692], ["B", 0.258, 0.6584, 0.3227], ["O", 0.1083, 0.307, 0.4371], ["O", 0.9292, 0.7038, 0.7633], ["O", 0.1369, 0.7341, 0.829], ["O", 0.5805, 0.331, 0.383], ["O", 0.9867, 0.9706, 0.6108], ["O", 0.1932, 0.9437, 0.5176], ["B", 0.1086, 0.918, 0.3036], ["B", 0.3376, 0.0963, 0.2877], ["O", 0.3849, 0.9054, 0.384], ["O", 0.838, 0.8144, 0.3839], ["O", 0.7559, 0.504, 0.7483], ["B", 0.7423, 0.8505, 0.8516], ["O", 0.828, 0.7614, 0.6241], ["B", 0.7479, 0.8733, 0.5157], ["O", 0.7644, 0.8009, 0.4823], ["B", 0.197, 0.3488, 0.7315], ["O", 0.2855, 0.3943, 0.4853], ["O", 0.5663, 0.3668, 0.8945], ["B", 0.6976, 0.18, 0.4023], ["B", 0.891, 0.1709, 0.6392], ["O", 0.6954, 0.7247, 0.2457], ["O", 0.7141, 0.2339, 0.5755], ["O", 0.086, 0.4321, 0.2387], ["O", 0.3829, 0.2091, 0.8367], ["O", 0.4401, 0.4582, 0.3238], ["O", 0.2294, 0.1357, 0.4358], ["B", 0.232, 0.0617, 0.535], ["O", 0.7109, 0.2445, 0.3623], ["B", 0.2133, 0.4118, 0.4538], ["B", 0.3905, 0.151, 0.7982], ["O", 0.2995, 0.366, 0.2617], ["O", 0.0888, 0.8699, 0.7176], ["B", 0.6456, 0.7959, 0.2633], ["B", 0.5518, 0.5467, 0.5313], ["H", 0.6032, 0.1995, 0.2487], ["H", 0.4548, 0.0404, 0.3056], ["H", 0.7399, 0.3031, 0.2475], ["H", 0.7129, 0.9197, 0.2145], ["H", 0.2025, 0.3833, 0.913], ["H", 0.0596, 0.3338, 0.9189], ["H", 0.1406, 0.2094, 0.8749], ["H", 0.387, 0.7389, 0.8603]]}, "definitions": "The barrier for holes is the channel's valence edge less the insulator's, and that for electrons is the insulator's conduction edge less the channel's. By our own rule, the glass's valence edge passes over one filled level for every 20 anions, which in oxides usually puts it 0.2 to 0.7 eV under the highest, and with nitrogen can put it further. Its conduction edge passes over up to as many empty levels that are spread over fewer than ten atoms.", "run_times": ["r²SCAN and HSE06 on the channel in our DFT code, 2 runs (3 to 12 atoms): 17 to 235 s each on 16 vCPUs (AMD EPYC, Intel Xeon).", "melt, quench and vibrations of the glass with PET-MAD, 6 runs (130 atoms): 1,594 to 1,760 s each on 4 vCPUs (Intel Xeon).", "r²SCAN relaxation of the glass in our DFT code, 6 runs (130 atoms): 505 to 1,236 s each on 16 vCPUs (AMD EPYC, Intel Xeon).", "levels of the glass in our DFT code, once with HSE06 and twice with dielectric-dependent PBE0, 6 runs (130 atoms): 222 to 370 s each on 16 vCPUs (AMD EPYC, Intel Xeon).", "melt and quench of the film with PET-MAD, 16 runs (192 atoms): 2,546 to 3,431 s each on 4 vCPUs (AMD EPYC).", "relaxation of the sheet on the film with PET-MAD and D3, 16 runs (228 atoms): 662 to 949 s each on 4 vCPUs (AMD EPYC).", "r²SCAN+rVV10 relaxation of the stack in our DFT code, 16 runs (228 atoms): 92 to 253 s each on 16 vCPUs (AMD EPYC, Intel Xeon)."]}